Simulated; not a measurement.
{"formula": "CoV2Se4", "space_group": "C2/m", "property": "a calculation that gave no result", "of": {"calculation": "a fit to the energies of spin orders", "settings": {"transition": "Néel"}}, "method": {"name": "a fit to the energies of spin orders, for the crystal as relaxed in r²SCAN", "program": "The DFT code for the ground state"}, "notes": ["The remaining notes are on the crystal's structure and ground state.", "r²SCAN's large moments can open a gap in a chalcogenide or pnictide of Fe, Co or Ni that is really a metal, as FeSe is, though a real gap may also be over twice as wide.", "r²SCAN can choose the wrong magnetic order, or give one to a crystal that really has none."], "caution": "The crystal's structure or ground state is in some doubt; see the notes after the results.", "structure": {"cell": {"a": 13.132, "b": 3.644, "c": 6.22, "beta": 117.33}, "sites": [["Co", "2a", 0, 0, 0], ["V", "4i", 0.2549, 0, 0.2925], ["Se", "4i", 0.115, 0, 0.4517], ["Se", "4i", 0.3646, 0, 0.0248]], "relaxed_in": "r²SCAN", "starting_structure": "a calculated one from the Materials Project"}, "ground_state": {"method": "r²SCAN", "program": "dft", "energy_above_hull_meV_per_atom": 19, "magnetic_order": "antiferromagnetic", "kind_of_order_is_decided_in_this_method": false}, "notes_on_the_results": {"notes": ["The calculation in r²SCAN gave no ordering temperature. The couplings were to be fitted to the energies of collinear orders. 15 runs were made, in cells of up to 14 atoms, of which 6 are left out, for moments that changed their sizes or directions. The k-meshes have 72 to 135 points. That leaves too few to fix the couplings, so there are no values. Spins that turn over or change size with their order don't follow a Heisenberg model.", "The remaining notes are on the crystal's structure and ground state.", "The magnetic order is undecided, since the lowest states are too close to rank with confidence."]}, "run_times": {"this_calculation": ["r²SCAN single point, 10 runs (14 atoms, spin-polarised): from 17 s to 13 min (both of those: 80 k-points) on 16 vCPUs, summing to 26 min.", "r²SCAN single point, 5 runs (spin-polarised): from 21 s (7 atoms, 135 k-points) to 2.7 min (14 atoms, 72 k-points) on 4 vCPUs (AMD EPYC), summing to 9.5 min.", "Together these used 7.6 vCPU-hours."]}}